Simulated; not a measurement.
{"formula": "C10H4Fe2O7S", "space_group": "P-1", "property": "refractive index and optical absorption", "method": {"name": "r²SCAN+rVV10 by independent particles, moved to HSE06's gap, without excitons, local fields, phonons or spin–orbit coupling", "program": "dft", "known_error": "In our tests on three crystals of molecules or rare-gas atoms the refractive index was 6 to 9% too high, partly because their relaxed cells are denser than the measured ones."}, "notes": ["The onsets rest on HSE06's gap, which is too narrow in such crystals, and leave out excitons, which lower a real edge and so take back much of that error, or reverse it. In our two tests, that gap lay 0.3 and 0.4 eV above the measured edge of absorption.", "Coordinates of k are in the reciprocal axes of the conventional cell.", "The remaining notes are on the crystal's structure and ground state.", "In a crystal of molecules, the gap in r²SCAN+rVV10 was typically 35 to 45% narrower than by G₀W₀ in our tests."], "caution": "Some of these results are doubtful; see the notes after them.", "structure": {"cell": {"a": 6.545, "b": 6.696, "c": 15.482, "alpha": 86.47, "beta": 87.25, "gamma": 64.09}, "sites": [["Fe", "2i", 0.0963, 0.2882, 0.2927], ["Fe", "2i", 0.2256, 0.0594, 0.1589], ["H", "2i", 0.2406, -0.0213, 0.4842], ["H", "2i", 0.4006, 0.7083, 0.4489], ["H", "2i", 0.5141, -0.0955, 0.4344], ["H", "2i", 0.5412, -0.047, 0.2791], ["C", "2i", 0.0381, 0.9393, 0.3352], ["C", "2i", 0.032, 0.4875, 0.7831], ["C", "2i", 0.0532, 0.1978, 0.067], ["C", "2i", 0.0742, 0.6054, 0.613], ["C", "2i", 0.254, 0.9499, 0.3465], ["C", "2i", 0.3044, 0.3699, 0.3211], ["C", "2i", 0.3329, 0.7792, 0.1357], ["C", "2i", 0.3586, 0.8829, 0.4337], ["C", "2i", 0.3655, -0.0164, 0.2709], ["C", "2i", 0.4549, 0.0977, 0.1087], ["O", "2i", 0.0542, 0.7126, 0.9917], ["O", "2i", 0.0619, 0.1355, 0.6152], ["O", "2i", 0.1252, 0.3362, 0.829], ["O", "2i", 0.1742, 0.5414, 0.5502], ["O", "2i", 0.413, 0.5915, 0.1265], ["O", "2i", 0.3995, 0.8825, 0.9287], ["O", "2i", 0.4404, 0.4217, 0.3405], ["S", "2i", 0.0869, 0.8971, 0.7638]], "relaxed_in": "r²SCAN+rVV10", "starting_structure": "a measured one from the Crystallography Open Database"}, "values": {"refractive_index_at_long_wavelengths": 1.92, "electronic_permittivity": 3.7, "refractive_index_at_589_nm": 2.0, "refractive_index_at_589_nm_by_polarisation": {"at 25° from a": 1.9, "at 9° from b": 1.99, "at 17° from c": 2.09}, "birefringence_at_long_wavelengths": 0.146, "birefringence_at_589_nm": 0.185, "abbe_number": 16, "onset_of_direct_absorption_at_1_per_μm_eV": 3.67, "onset_above_band_gap_eV": 0.0, "onset_of_direct_absorption_at_10_per_μm_eV": 3.68, "direct_absorption_at_589_nm_per_μm": 0, "efficiency_of_an_ideal_solar_cell_0.5_μm_thick_by_direct_absorption_percent": 0.6}, "ground_state": {"method": "r²SCAN+rVV10", "program": "dft", "energy_above_hull_meV_per_atom": 321, "magnetic_order": "none"}, "notes_on_the_results": {"notes": ["Every transition is moved up by 0.99 eV, which makes the least direct gap 3.67 eV, as in HSE06. That is also its band gap.", "The transition across r²SCAN+rVV10's least direct gap, at the zone-boundary point k = (0, 0, 0.5), is weak: its Kane energy 2|p|²/m is 0.44 eV, as a mean over polarisations. The first transition at that point whose mean Kane energy is 1 eV or more lies 2.13 eV higher. But absorption is strong just above that gap, so the transition across the least direct gap doesn't describe the edge.", "Some polarisation reaches 1 per μm at 3.67 eV, and at 4.12 eV all of them do, a spread of 0.45 eV. The first polarisation lies at 21° from c and the last at 40° from a, 65° apart. In between, the strongest absorption falls back to 0.35 per μm, at 3.95 eV.", "Up to 11 eV, the mean ε₂, smoothed by 0.1 eV, has peaks of 3.0 at 3.8 eV, 2.6 at 4.7 eV, 8.6 at 6.8 eV and 1.3 at 8.9 eV.", "If this gap lies between the filled and the empty d levels of Fe, HSE06 may overstate it, since in pyrite it sets such levels over 1 eV farther apart than GW does (Zhang and Jiang, 2021, Front. Chem. 9, 747972). The onsets would then be too high, and the index too low.", "The remaining notes are on the crystal's structure and ground state.", "Its volume ends 10% smaller than in the measured structure from which it began. The calculation leaves out thermal and zero-point expansion."]}, "run_times": {"this_property": ["HSE06 single point with band energies (48 atoms, 18 k-points, bands at 6 k-points): 73 s on 32 vCPUs (Intel Xeon).", "r²SCAN+rVV10 single point with independent-particle optics (48 atoms, 32 k-points, 16-point k-mesh for the optics, 279 bands, k·p interpolation between the k-points): 32 s on 16 vCPUs (AMD EPYC).", "r²SCAN+rVV10 single point with independent-particle optics (48 atoms, 32 k-points, 1 k-point for the optics, 93 empty bands): 1.8 min on 16 vCPUs (Intel Xeon).", "Together these used 76 vCPU-minutes."]}}